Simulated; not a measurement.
{"formula": "KTbO2", "space_group": "R-3m", "property": "effective masses", "method": {"name": "r²SCAN without spin–orbit coupling or phonons, as the bare bands' conductivity masses, averaged over each edge's carriers at 300 K", "program": "Our DFT code and BoltzTraP2 26.3.1", "known_error": "We have no test with 4f electrons in the core, and in our tests against HSE06 with spin–orbit coupling, r²SCAN's mean masses were 8% off for the electrons of 12 semiconductors and 13% off for the holes of nine, which were mostly too light."}, "notes": ["A carrier's mass is the harmonic mean over directions.", "The distance to the next band is the least at one k-point, among the states within 0.1 eV of the edge.", "Real 4f levels, which are left out, can lie within the gap, and then take the place of a band edge.", "Coordinates of k are in the reciprocal axes of the conventional cell.", "The remaining notes are on the crystal's structure and ground state.", "Tb is calculated as trivalent, with its 4f electrons held in the core, so their moment and levels are left out. Its PAW file is pslibrary's, regenerated with an added f projector that was set by agreement with VASP.", "Tb's filled 4f level can really lie above the anions' bands, and narrow the gap greatly.", "The gap in r²SCAN is usually too narrow, unless a real 4f level lies inside it."], "values": {"electron_mass_mₑ": 0.67, "electron_masses_by_direction_mₑ": {"in the ab plane": 0.68, "along c": 0.67}, "electron_density_of_states_mass_mₑ": 1.5, "effective_density_of_conduction_states_at_300_K_per_cm3": 4.6e+19, "conduction_bottom_at": "zone-boundary point k = (0, 0.5, 1)", "distance_to_the_next_conduction_band_eV": 2.48, "hole_mass_mₑ": 2.1, "hole_masses_by_direction_mₑ": {"in the ab plane": 1.5, "along c": 7.0}, "hole_density_of_states_mass_mₑ": 4.2, "effective_density_of_valence_states_at_300_K_per_cm3": 2.2e+20, "valence_top_at": "Γ", "distance_to_the_next_valence_band_eV": 0.0}, "structure": {"cell": {"a": 3.477, "c": 18.604}, "sites": [["K", "3a", 0, 0, 0], ["Tb", "3b", 0, 0, 0.5], ["O", "6c", 0, 0, 0.2291]], "relaxed_in": "r²SCAN", "starting_structure": "a calculated one, made by putting other elements into a structure from the Materials Project or the Crystallography Open Database and relaxing it with the learned potential PET-OMat"}, "ground_state": {"method": "r²SCAN", "program": "our DFT code", "energy_above_hull_meV_per_atom": 0, "magnetic_order_without_4f_moments": "none"}, "notes_on_the_results": {"notes": ["Two bands meet at the valence top, to within 5 meV."]}, "run_times": {"this_property": ["Our DFT code, r²SCAN single point with band energies, 5 runs (4 atoms, 196 k-points): from 9 s (bands at 98 k-points) to 12 s (bands at 320 k-points) on 4 vCPUs (Intel Xeon), summing to 53 s.", "BoltzTraP2, band interpolation and Boltzmann transport (4 atoms, 4 bands, 600 irreducible k-points): 11 s on 4 vCPUs (Intel Xeon).", "Together these used 4.3 vCPU-minutes."]}}